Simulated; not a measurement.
{"formula": "HgNO2", "space_group": "P2_1/c", "property": "Bader charges", "method": {"name": "r²SCAN+rVV10, with Bader's analysis of the density", "program": "our DFT code", "known_error": "In our tests on over 100 crystals, our DFT code's and VASP's mean charges of an element differed by 0.01 e in the median, and by about 0.3 e at most, in perchlorates, where our DFT code's match a calculation with all the electrons."}, "notes": ["A Bader charge is not an oxidation state: in a salt it's usually smaller, and in an alloy it also counts how the atoms share the space.", "Our own script averages the atoms' charges, and gives any maximum of the density on a bond between two like atoms of a non-metal or metalloid to those atoms.", "The values leave out spin–orbit coupling.", "The remaining notes are on the crystal's structure and ground state.", "In a crystal of molecules, the gap in r²SCAN+rVV10 was typically 35 to 45% narrower than by G₀W₀ in our tests."], "values": {"mean_charges_e": {"Hg": 0.62, "N": 0.53, "O": -0.57}, "mean_basin_volumes_Å3": {"Hg": 26.1, "N": 9.9, "O": 14.0}}, "structure": {"cell": {"a": 4.144, "b": 10.736, "c": 6.094, "beta": 108.64}, "sites": [["Hg", "4e", 0.1505, 0.0844, 0.1447], ["N", "4e", 0.3143, 0.711, -0.0022], ["O", "4e", 0.2302, 0.6064, 0.0411], ["O", "4e", 0.3845, 0.2434, 0.3884]], "relaxed_in": "r²SCAN+rVV10", "starting_structure": "a calculated one from the Materials Project"}, "ground_state": {"method": "r²SCAN+rVV10", "program": "our DFT code", "energy_above_hull_meV_per_atom": 147, "magnetic_order": "none"}, "run_times": {"this_property": ["Our DFT code, r²SCAN+rVV10 single point with Bader charges (16 atoms, 140 k-points): 9 s on 16 vCPUs (AMD EPYC)."]}}